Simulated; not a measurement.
{"film": "amorphous SiO₂ with one OH group to six Si", "guest": "In", "method": "Plane-wave PAW DFT in our DFT code, at Γ, in fixed periodic cells with one added atom of the guest. Many starts were proposed by a learned potential, and r²SCAN found every structure here, with a cutoff of 330 eV, coarse grids and a held total spin. Energies are single points at those structures, with a free spin and the program's search for lower electronic states, in r²SCAN, r²SCAN+rVV10 and PBEsol at 570 eV, and in HSE06 and DD-PBE0 at 510 eV. (The cutoffs are smooth, and the program's warnings quote their upper ends, 10% higher.) Another method may prefer another site, spin or path than r²SCAN's. DD-PBE0 is PBE0 with 1/ε∞ of exact exchange, here 0.47. A full shell with a wide gap was tested for a magnetic state only in r²SCAN. There is no spin–orbit coupling, and no thermal or zero-point term. A cell's highest filled and lowest empty Kohn–Sham levels are given where they lie at the guest, shifted for its images, which can put them outside the gap.", "cells": "The film is modelled by 5 periodic cells, with no surface, which were chosen from 12 for a low energy and a wide gap. Each was built from chosen groups, with no dangling bond, by Wooten, Winer and Weaire's bond switching on our own rough springs, at a chosen 2.15 g/cm³, so its chemistry is assumed, and a deposited film has more defects. The learned potential PET-MAD-S 1.6 then relaxed each, with or without a brief anneal, and kept whichever of 60 or more local disturbances lowered it, and r²SCAN+rVV10 relaxed it to zero stress. This record uses 3 of them.", "check_against_measurements": "We found no measured energy of solution or charge level to check these against. Ten ions' bonds in silica, two silicate glasses and As₂Se₃ were a mean of 3.7% from those in X-ray absorption, and mostly too long, which missed our mark of 3%. The measured ions have compensating charges nearby, which these lack, and six are in a glass of another composition.", "known_errors": "Cells scatter by a median 0.14 eV, and in 10 trials another seed's first search moved the stablest energy by a mean of 0.15 eV (each about 6% of a typical one), and at worst by 0.65 eV. In cells four times as large, 9 energies at charge +1 moved by a mean of 0.02 eV (about 1%), 16 at +2 by 0.10 eV (2%), and 10 at higher charges by 0.25 eV (5%), and at worst by 0.53 eV. About a tenth of charged sites have a potential that is centred away from the guest, and can be further off. VASP's r²SCAN, at the same structures, differed from 21 energies of solution by a mean of 0.04 eV (1.5%). A search twice as hard found a site over 0.1 eV lower for 16 of 81 charges, and ended that much higher for 3. Real films have rarer and deeper sites, and other defects, than a few small cells do, and their density may differ.", "film_alone": {"atoms_in_a_cell": {"Si": 36, "O": 75, "H": 6}, "density_g_per_cm3": 2.2, "r²SCAN_permittivity_at_Γ_as_a_median_of_three_cells": {"static": 3.94, "optical": 2.13}, "gap_at_Γ_eV": {"r²SCAN": 6.36, "r²SCAN+rVV10": 6.23, "PBEsol": 5.64, "HSE06": 7.5, "DD-PBE0": 10.59}}, "definitions": "An energy of solution is that of moving one atom from its own crystal (tetragonal In, relaxed in each semilocal method on a dense mesh), or from the vacuum, to the lowest site found in a cell. Any electrons go to or from the middle of that method's gap. A real contact sets another Fermi level, and each eV higher adds the charge × 1 eV, so a negative energy needn't mean that the metal dissolves. A charge is the whole cell's, and needn't be the guest's oxidation state. Its images are corrected by Kumagai and Oba's scheme. Charges from 0 to +3 were tried. A learned potential relaxed over 100 starts in a cell, in its voids and its bonds, and at each charge r²SCAN relaxed the lowest few and some others. In cell 1 r²SCAN also started from low sites found there for Ga. In cell 2 r²SCAN also started from low sites found there for Ga. In cell 3 r²SCAN also started from low sites found there for Ga. The guest replaces no atom, so a slow reaction with the film could end lower. A charge has values only if r²SCAN leaves no loose electron, hole or spin in the film in at least half of the cells, though the film's own bonds may take up or give a pair of electrons. A level under 0 or over the gap lies in a band. Two of the film's atoms count as bonded up to 0.33 Å over their covalent radii's sum, unless both are Si, Ge, B or P and they share two or more N, O or C neighbours. A bond is listed as broken or made only if their distance also changes by over 0.5 Å, and a metal's contacts with metals, Si or Ge aren't listed.", "stablest_charge_at_mid-gap": {"r²SCAN": "+1", "r²SCAN+rVV10": "+1", "PBEsol": "+1", "HSE06": "+1", "DD-PBE0": "+1"}, "its_mean_energy_of_solution_eV": {"from_its_crystal": {"r²SCAN": 0.09, "r²SCAN+rVV10": -0.05, "PBEsol": 0.27}, "from_the_free_atom": {"r²SCAN": -2.31, "r²SCAN+rVV10": -2.69, "PBEsol": -2.46, "HSE06": -2.38, "DD-PBE0": -2.71}}, "references'_moments_μB": {"the_free_atom": 1.0}, "mean_charge_levels_over_the_valence_edge_eV": {"r²SCAN": {"+3/+2": 0.26, "+2/+1": 0.36, "+1/0": 4.96}, "r²SCAN+rVV10": {"+3/+2": 0.27, "+2/+1": 0.37, "+1/0": 4.94}, "PBEsol": {"+3/+1": 0.02, "+1/0": 4.88}, "HSE06": {"+3/+1": 1.11, "+1/0": 6.11}, "DD-PBE0": {"+3/+1": 3.11, "+1/0": 7.92}}, "methods_agree_on": {"the_stablest_charge": true, "the_sign_from_its_crystal": false, "the_sign_from_the_free_atom": true}, "by_charge": {"0": {"mean_from_its_crystal_eV": {"r²SCAN": 1.87, "r²SCAN+rVV10": 1.77, "PBEsol": 2.32}, "mean_from_the_free_atom_eV": {"r²SCAN": -0.53, "r²SCAN+rVV10": -0.87, "PBEsol": -0.4, "HSE06": -0.02, "DD-PBE0": -0.09}, "r²SCAN_lowest_sites": {"cell 1": {"from_its_crystal_eV": 1.94, "film's_bonds_changed": {"broken": {"O–H": 1}}, "neighbours_Å": "H 1.77, O 2.10, O 2.68", "guest's_Bader_charge_e": 1.07, "cell's_moment_μB": 1.0, "guest's_Hirshfeld_moment_μB": 0.57, "highest_filled_level": {"over_the_film's_valence_edge_eV": 3.04, "share_on_the_guest": 0.51}, "lowest_empty_level": {"over_the_film's_valence_edge_eV": 4.75, "share_on_the_guest": 0.48}, "atoms_within_3.6_Å_of_the_guest_xyz": "H 0.88 0.21 -1.52; O 1.20 -0.11 1.72; O 0.93 -2.45 -0.55; O 0.38 2.81 -0.33; H -0.47 -1.18 2.58; O -0.90 -1.94 2.16; O -1.48 2.10 -2.08; Si 2.46 -0.88 2.30; Si 2.55 -2.38 -0.23; Si -1.02 3.26 -1.05; O 3.24 -1.15 -1.06"}, "cell 2": {"from_its_crystal_eV": 1.69, "film's_bonds_changed": {"broken": {"O–H": 1}}, "neighbours_Å": "H 1.77, O 2.06", "guest's_Bader_charge_e": 1.09, "cell's_moment_μB": 1.0, "guest's_Hirshfeld_moment_μB": 0.57, "highest_filled_level": {"over_the_film's_valence_edge_eV": 2.98, "share_on_the_guest": 0.52}, "lowest_empty_level": {"over_the_film's_valence_edge_eV": 4.71, "share_on_the_guest": 0.49}, "atoms_within_3.6_Å_of_the_guest_xyz": "H -1.27 0.45 1.15; O -0.20 -2.00 -0.44; O 2.42 -0.86 1.46; O 1.13 2.09 2.07; O 3.30 0.16 -0.74; Si 0.05 -3.48 0.03; O 0.02 0.95 -3.41; H 2.40 -1.50 2.18"}, "cell 3": {"from_its_crystal_eV": 1.97, "film's_bonds_changed": {"broken": {"O–H": 1}}, "neighbours_Å": "H 1.78, O 2.08", "guest's_Bader_charge_e": 1.15, "cell's_moment_μB": 1.0, "guest's_Hirshfeld_moment_μB": 0.63, "highest_filled_level": {"over_the_film's_valence_edge_eV": 2.61, "share_on_the_guest": 0.56}, "lowest_empty_level": {"over_the_film's_valence_edge_eV": 4.26, "share_on_the_guest": 0.55}, "atoms_within_3.6_Å_of_the_guest_xyz": "H 0.96 -1.34 0.67; O -1.94 -0.68 0.33; O 1.51 0.95 2.08; O 0.22 -1.92 -1.99; O 2.34 -0.50 -1.58; Si -2.14 -1.09 1.85; H 1.51 0.16 2.64; O -1.54 0.11 2.80; Si 1.85 -1.95 -2.05; H 2.22 -1.81 1.82; O -1.31 -0.27 -3.22; O -1.32 -2.47 2.20"}}}, "+1": {"mean_from_its_crystal_eV": {"r²SCAN": 0.09, "r²SCAN+rVV10": -0.05, "PBEsol": 0.27}, "mean_from_the_free_atom_eV": {"r²SCAN": -2.31, "r²SCAN+rVV10": -2.69, "PBEsol": -2.46, "HSE06": -2.38, "DD-PBE0": -2.71}, "r²SCAN_lowest_sites": {"cell 1": {"from_its_crystal_eV": 0.11, "charge_correction_in_that_eV": 0.41, "film's_bonds_changed": "none", "neighbours_Å": "O 2.57, O 2.61", "guest's_Bader_charge_e": 0.9, "cell's_moment_μB": 0, "highest_filled_level": {"over_the_film's_valence_edge_eV": 0.33, "share_on_the_guest": 0.62}, "atoms_within_3.6_Å_of_the_guest_xyz": "O 1.95 0.33 1.64; O -0.31 -1.59 2.04; O 1.46 -2.16 -0.82; H 0.06 -1.05 2.76; H 1.66 1.04 2.24; O -1.95 0.79 2.24; O -1.07 -2.82 -1.03; O 1.02 3.03 -0.63; O -0.92 2.28 -2.27; O -3.47 0.55 0.10; H -1.93 1.75 2.39; Si 0.41 -3.43 -0.81"}, "cell 2": {"from_its_crystal_eV": 0.11, "charge_correction_in_that_eV": 0.41, "film's_bonds_changed": "none", "neighbours_Å": "O 2.56", "guest's_Bader_charge_e": 0.93, "cell's_moment_μB": 0, "highest_filled_level": {"over_the_film's_valence_edge_eV": 0.13, "share_on_the_guest": 0.61}, "lowest_empty_level": {"over_the_film's_valence_edge_eV": 5.52, "share_on_the_guest": 0.51}, "atoms_within_3.6_Å_of_the_guest_xyz": "O 0.42 -0.79 -2.40; H -0.43 -0.48 -2.78; O -0.58 -1.51 2.39; O -2.22 1.56 -1.10; O -1.86 2.07 1.34; O 2.61 1.60 0.82; O -0.19 -3.21 0.36; O -2.54 -1.76 -1.16"}, "cell 3": {"from_its_crystal_eV": 0.05, "charge_correction_in_that_eV": 0.42, "film's_bonds_changed": "none", "neighbours_Å": "O 2.57, O 2.63", "guest's_Bader_charge_e": 0.91, "cell's_moment_μB": 0, "highest_filled_level": {"over_the_film's_valence_edge_eV": 0.1, "share_on_the_guest": 0.62}, "lowest_empty_level": {"over_the_film's_valence_edge_eV": 5.1, "share_on_the_guest": 0.57}, "atoms_within_3.6_Å_of_the_guest_xyz": "O -1.33 -2.20 0.03; O 1.89 -0.75 1.66; H -0.83 -2.83 -0.51; O -1.12 -1.33 2.45; O 0.12 3.07 -0.40; O 2.90 1.22 0.40; H 1.97 -1.60 2.14; O -3.09 1.08 -0.65; O -1.82 2.58 1.18; Si -1.68 -2.59 1.58; O 2.54 -1.97 -1.47; Si 3.34 -0.07 1.31"}}}, "+2": {"mean_from_its_crystal_eV": {"r²SCAN": 2.91, "r²SCAN+rVV10": 2.69, "PBEsol": 3.07}, "mean_from_the_free_atom_eV": {"r²SCAN": 0.52, "r²SCAN+rVV10": 0.05, "PBEsol": 0.35, "HSE06": 0.29, "DD-PBE0": -0.47}, "r²SCAN_lowest_sites": {"cell 1": {"from_its_crystal_eV": 2.88, "charge_correction_in_that_eV": 1.6, "film's_bonds_changed": "none", "neighbours_Å": "O 2.19, O 2.25, O 2.44, O 2.62", "guest's_Bader_charge_e": 1.49, "cell's_moment_μB": 1.0, "guest's_Hirshfeld_moment_μB": 0.66, "highest_filled_level": {"over_the_film's_valence_edge_eV": -0.99, "share_on_the_guest": 0.57}, "lowest_empty_level": {"over_the_film's_valence_edge_eV": 0.43, "share_on_the_guest": 0.6}, "atoms_within_3.6_Å_of_the_guest_xyz": "O -0.45 -1.32 1.70; O 1.82 0.62 1.17; O 1.22 -1.79 -1.12; O -1.90 1.05 1.47; H -0.15 -0.82 2.51; H 1.54 1.35 1.77; O -1.27 -2.43 -1.36; H -1.84 2.02 1.66; Si 0.19 -3.13 -1.18; O -3.03 -1.20 1.06; Si -1.99 -1.95 2.03; Si 2.89 -1.73 -0.94; O 0.79 3.26 -1.01; O 3.09 -1.53 0.66; Si -3.35 0.39 1.02; Si 3.13 -0.31 1.73"}, "cell 2": {"from_its_crystal_eV": 2.92, "charge_correction_in_that_eV": 1.58, "film's_bonds_changed": "none", "neighbours_Å": "O 2.27, O 2.29, O 2.36", "guest's_Bader_charge_e": 1.53, "cell's_moment_μB": 1.0, "guest's_Hirshfeld_moment_μB": 0.65, "highest_filled_level": {"over_the_film's_valence_edge_eV": -0.86, "share_on_the_guest": 0.55}, "lowest_empty_level": {"over_the_film's_valence_edge_eV": 0.46, "share_on_the_guest": 0.59}, "atoms_within_3.6_Å_of_the_guest_xyz": "O -1.84 -0.97 -0.92; O 0.92 -0.07 -2.09; O 0.43 -2.23 0.63; H 0.16 0.33 -2.58; O -0.03 -0.69 2.64; O -1.64 2.08 -0.75; H -2.40 -1.53 -0.37; Si 0.19 -2.29 2.28; O -1.59 0.64 -2.88; O -1.27 2.69 1.68; Si -2.18 -0.84 -2.58; Si 1.01 -3.42 -0.45"}, "cell 3": {"from_its_crystal_eV": 2.94, "charge_correction_in_that_eV": 1.66, "film's_bonds_changed": "none", "neighbours_Å": "O 2.32, O 2.34, O 2.36, O 2.37", "guest's_Bader_charge_e": 1.51, "cell's_moment_μB": 1.0, "guest's_Hirshfeld_moment_μB": 0.59, "highest_filled_level": {"over_the_film's_valence_edge_eV": -0.36, "share_on_the_guest": 0.53}, "lowest_empty_level": {"over_the_film's_valence_edge_eV": 0.81, "share_on_the_guest": 0.54}, "atoms_within_3.6_Å_of_the_guest_xyz": "O 1.32 -1.69 -0.87; O 1.87 0.36 1.36; O -1.13 -0.77 1.92; O -0.16 2.34 -0.40; H 1.88 1.20 1.86; O -1.69 -2.41 -0.11; H 1.38 -2.57 -0.44; Si -1.54 -2.36 1.50; O -2.44 1.60 -1.42; O 2.41 0.18 -2.20; Si -1.18 2.56 -1.73; Si 2.84 -1.16 -1.39; Si 3.12 -0.77 1.48"}}}, "+3": {"mean_from_its_crystal_eV": {"r²SCAN": 5.83, "r²SCAN+rVV10": 5.54, "PBEsol": 5.87}, "mean_from_the_free_atom_eV": {"r²SCAN": 3.44, "r²SCAN+rVV10": 2.89, "PBEsol": 3.15, "HSE06": 2.9, "DD-PBE0": 1.66}, "r²SCAN_lowest_sites": {"cell 1": {"from_its_crystal_eV": 5.56, "charge_correction_in_that_eV": 3.62, "film's_bonds_changed": "none", "neighbours_Å": "O 2.08, O 2.15, O 2.17, O 2.19, O 2.21, O 2.60", "guest's_Bader_charge_e": 2.1, "cell's_moment_μB": 0, "lowest_empty_level": {"over_the_film's_valence_edge_eV": 1.25, "share_on_the_guest": 0.41}, "atoms_within_3.6_Å_of_the_guest_xyz": "O 1.84 -0.43 0.87; O 1.04 -0.12 -1.88; O -1.18 1.21 1.35; O -1.68 0.96 -1.02; O -0.73 -2.09 0.06; O 1.42 2.07 0.68; H -1.11 -2.27 -0.82; H 1.84 0.40 -2.09; Si -2.55 1.27 0.40; O -1.15 -1.11 -2.51; H -1.19 1.53 2.31; Si 2.40 1.05 1.50; Si -2.10 0.21 -2.49; O -3.20 -0.16 0.67; Si 0.40 -1.20 -3.03; Si 2.85 -1.74 0.42; O 2.11 -2.69 -0.61"}, "cell 2": {"from_its_crystal_eV": 5.7, "charge_correction_in_that_eV": 3.61, "film's_bonds_changed": "none", "neighbours_Å": "O 2.16, O 2.17, O 2.19, O 2.19, O 2.21", "guest's_Bader_charge_e": 2.08, "cell's_moment_μB": 0, "lowest_empty_level": {"over_the_film's_valence_edge_eV": 0.78, "share_on_the_guest": 0.43}, "atoms_within_3.6_Å_of_the_guest_xyz": "O 0.28 1.81 1.13; O 1.74 -1.19 -0.51; O -2.11 -0.33 -0.48; O 0.26 1.40 -1.66; O -1.09 -1.06 1.61; O 0.30 -1.32 -2.44; H -0.45 1.57 -2.29; H 2.54 -1.22 0.04; O 2.37 1.66 -0.39; Si -2.62 -1.18 0.88; Si 1.90 -1.19 -2.24; Si 1.92 1.64 -1.94; Si 1.81 2.58 0.84; Si -1.16 2.72 1.45; O -2.18 1.65 2.09; Si -2.89 0.15 -1.94; O -1.64 3.14 -0.02; O 2.42 0.28 -2.63"}, "cell 3": {"from_its_crystal_eV": 6.23, "charge_correction_in_that_eV": 3.71, "film's_bonds_changed": "none", "neighbours_Å": "O 2.11, O 2.11, O 2.12, O 2.21, O 2.46", "guest's_Bader_charge_e": 2.07, "cell's_moment_μB": 0, "lowest_empty_level": {"over_the_film's_valence_edge_eV": 0.42, "share_on_the_guest": 0.44}, "atoms_within_3.6_Å_of_the_guest_xyz": "O -0.41 1.59 -1.32; O 1.88 -0.18 0.95; O -1.30 -1.38 0.94; O 0.66 -1.54 -1.45; O 0.42 2.22 0.96; H 2.09 0.48 1.65; H -0.06 -2.12 -1.76; O -0.60 0.25 2.85; Si 0.44 2.88 -0.55; Si -0.95 -1.30 2.66; Si 2.99 -1.47 0.69; Si -1.68 -3.00 0.40; Si 2.22 -1.57 -2.21; Si -1.43 1.77 -2.74"}}}}, "doubts": ["Some of these results are doubtful; see the notes after them."], "notes_on_the_results": {"doubts": ["At charge +3 in cell 3, the film ends 0.06 eV lower in r²SCAN once the guest is taken out again, and that gain isn't counted."]}, "run_times": ["the guest's starting places, by geometry alone, 3 runs: 13 s each on 4 vCPUs (Intel Xeon).", "relaxations with a learned potential, and not DFT, 24 runs (118 atoms): 7 to 39 s each on one shared H100.", "relaxations at each charge, in r²SCAN at the searches' cutoff, in our DFT code, 3 runs (118 atoms): 1,830 to 4,406 s each on 8 vCPUs (AMD EPYC 9755, Intel Xeon).", "relaxations at each charge, in r²SCAN at the searches' cutoff, in our DFT code, 12 runs (118 atoms): 51 to 367 s each on 4 vCPUs (AMD EPYC 9755).", "single points in r²SCAN, then r²SCAN+rVV10, then PBEsol, with the search for lower states, in our DFT code, 15 runs (117 to 118 atoms): 43 to 365 s each on 8 vCPUs (AMD EPYC, AMD EPYC 9755, Intel Xeon).", "single points in HSE06, then DD-PBE0, with the search for lower states, in our DFT code, 3 runs (117 atoms): 13 to 15 s each on one H200.", "relaxations of the film with the guest taken out, in r²SCAN at the searches' cutoff, in our DFT code, 4 runs (117 atoms): 547 to 1,283 s each on 4 vCPUs (AMD EPYC, AMD EPYC 9755, Intel Xeon).", "single points in r²SCAN, with the search for lower states, in our DFT code, 3 runs (117 atoms): 41 to 136 s each on 8 vCPUs (AMD EPYC, Intel Xeon).", "single points in HSE06, then DD-PBE0, with the search for lower states, in our DFT code, 12 runs (118 atoms): 15 to 52 s each on one H100.", "the free atom in r²SCAN, in our DFT code (1 atoms): 252 s on 8 vCPUs (AMD EPYC).", "the free atom in r²SCAN+rVV10, in our DFT code (1 atoms): 210 s on 8 vCPUs (AMD EPYC).", "the free atom in PBEsol, in our DFT code (1 atoms): 164 s on 8 vCPUs (AMD EPYC).", "the free atom in HSE06, in our DFT code (1 atoms): 143 s on 8 vCPUs (AMD EPYC).", "the free atom in DD-PBE0, in our DFT code (1 atoms): 186 s on 8 vCPUs (AMD EPYC).", "the guest's own crystal, relaxed in r²SCAN, in our DFT code (1 atoms): 46 s on 8 vCPUs (AMD EPYC).", "the guest's own crystal, relaxed in r²SCAN+rVV10, in our DFT code (1 atoms): 32 s on 8 vCPUs (AMD EPYC).", "the guest's own crystal, relaxed in PBEsol, in our DFT code (1 atoms): 26 s on 8 vCPUs (AMD EPYC)."]}